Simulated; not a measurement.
{"formula": "Rb2Cu2ThS4", "space_group": "C2/m", "property": "effective masses", "method": {"name": "r²SCAN without spin–orbit coupling or phonons, as the bare bands' conductivity masses, averaged over each edge's carriers at 300 K", "program": "The DFT code and BoltzTraP2 26.3.1", "known_error": "We have no test on the bands of thorium, whose masses depend strongly on the functional."}, "notes": ["A carrier's mass is the harmonic mean over directions.", "The distance to the next band is the least at one k-point, among the states within 0.1 eV of the edge.", "Values are capped at 50 mₑ. A heavier mass is only rough, and the interpolation's noise can make it far too light.", "In reality an actinide's 5f bands are much changed by spin–orbit coupling and by correlation, which are left out, so the figures for any edge that is made of them are only a rough guide.", "The remaining notes are on the crystal's structure and ground state.", "r²SCAN puts Cu's and Ag's filled d levels too high, so such a compound's gap is typically 0.6 to 1.1 eV too narrow, and can close."], "values": {"electron_mass_mₑ": 1.0, "electron_masses_by_direction_mₑ": {"along b": 0.69, "along c": 0.7, "normal to the bc plane": 33}, "electron_density_of_states_mass_mₑ": 1.8, "effective_density_of_conduction_states_at_300_K_per_cm3": 6.2e+19, "conduction_bottom_at": "Γ", "distance_to_the_next_conduction_band_eV": 0.87, "hole_mass_mₑ": 1.3, "hole_masses_by_direction_mₑ": {"along b": 0.5, "along a": 4.2, "normal to the ab plane": "over 50"}, "hole_density_of_states_mass_mₑ": 3.5, "effective_density_of_valence_states_at_300_K_per_cm3": 1.6e+20, "valence_top_at": "Γ", "distance_to_the_next_valence_band_eV": 0.21}, "structure": {"cell": {"a": 14.662, "b": 4.051, "c": 7.853, "beta": 109.49}, "sites": [["Rb", "4i", 0.1388, 0, 0.5643], ["Cu", "4i", 0.3201, 0, 0.0143], ["Th", "2a", 0, 0, 0], ["S", "4i", 0.2002, 0, 0.1607], ["S", "4i", 0.4764, 0, 0.2294]], "relaxed_in": "r²SCAN", "starting_structure": "a calculated one from the Alexandria database"}, "ground_state": {"method": "r²SCAN", "program": "dft", "energy_above_hull_meV_per_atom": 5, "magnetic_order": "none"}, "notes_on_the_results": {"notes": ["Holes, whose edge lies at Γ: 0.50 mₑ along b, 4.15 along a and 670 normal to the ab plane, with a harmonic mean of 1.33. Their density-of-states mass, with all bands and valleys, is 3.49 mₑ. At the edge's own wavevector, the next band lies 0.32 eV lower. Among the states within 0.1 eV of the edge, that vertical distance falls to about 0.21 eV."]}, "run_times": {"this_property": ["r²SCAN single point with band energies (9 atoms, 48 k-points, bands at 72 k-points): 13 s on 4 vCPUs (Intel Xeon).", "r²SCAN single point with band energies, 4 runs (9 atoms, 48 k-points): from 7 s (bands at 187 k-points) to 17 s (bands at 320 k-points) on 16 vCPUs (Intel Xeon), summing to 46 s.", "BoltzTraP2, band interpolation and Boltzmann transport (9 atoms, 3 bands, 484 irreducible k-points): 7 s on 4 vCPUs (Intel Xeon).", "Together these used 14 vCPU-minutes."]}}